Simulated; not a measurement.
{"formula": "AcCd5", "space_group": "P6/mmm", "property": "Bader charges", "method": {"name": "r²SCAN, with Bader's analysis of the density", "program": "our DFT code", "known_error": "In our tests on over 100 crystals, our DFT code's and VASP's mean charges of an element differed by 0.01 e in the median, and by about 0.3 e at most, in perchlorates, where our DFT code's match a calculation with all the electrons."}, "notes": ["A Bader charge is not an oxidation state: in a salt it's usually smaller, and in an alloy it also counts how the atoms share the space.", "Our own script averages the atoms' charges, and gives any maximum of the density on a bond between two like atoms of a non-metal or metalloid to those atoms.", "Electrons between the atoms, as in an electride, count as an atom's unless the density has a maximum there.", "The values leave out spin–orbit coupling."], "structure": {"cell": {"a": 6.05, "c": 4.764}, "sites": [["Ac", "1a", 0, 0, 0], ["Cd", "2c", "1/3", "2/3", 0], ["Cd", "3g", 0.5, 0, 0.5]], "relaxed_in": "r²SCAN", "starting_structure": "a calculated one from the Open Quantum Materials Database"}, "values": {"mean_charges_e": {"Ac": 1.56, "Cd": -0.31}, "mean_basin_volumes_Å3": {"Ac": 29.8, "Cd": 24.2}}, "ground_state": {"method": "r²SCAN", "program": "our DFT code", "energy_above_hull_meV_per_atom": 12, "magnetic_order": "none"}, "notes_on_the_results": {"notes": ["The remaining notes are on the crystal's structure and ground state.", "The crystal's relaxation began in space group P-62m with 6 atoms in the primitive cell, and ended within 0.03 Å of the higher symmetry of space group P6/mmm."]}, "run_times": {"this_property": ["Our DFT code, r²SCAN single point with Bader charges (6 atoms, 704 k-points): 16 s on 4 vCPUs (AMD EPYC)."]}}